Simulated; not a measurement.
{"formula": "Na3La9O3(BO3)8", "space_group": "P-62m", "property": "orbital make-up of the electronic states", "method": {"name": "r²SCAN, with Löwdin's projections of the states", "program": "our DFT code", "known_error": "In our tests on 61 crystals, our DFT code and VASP agreed within 0.05 eV on a centre and 1 point on a share nine times in ten, but another choice of orbitals often changes a share by 10 to 60% of itself, and typically moves a centre by 0.1 eV, or by 0.3 for an early metal's d and 0.7 for a metal's p."}, "notes": ["Our DFT code projects the states on free atoms' orbitals, made orthogonal by Löwdin's method, and our own script averages over energy, so counts and shares are approximate.", "A shell's centre is the mean energy of the middle 80% of its filled states, over all its element's atoms, and its marks are the means around their 10% and 90% points. Its count includes its share of the bonds, so a formally empty shell has one too.", "What a shell has below the lowest energy that is counted, as in the 2s bands of N, O and F, is left out, so its count can be short.", "Energies are from the valence-band top, and states are counted down to −12 eV. A shell may have gaps between its marks, so its centre is a mean and needn't be a level. Weight in a distant band can pull a mark far out, and the centre too.", "The shares of the highest filled and the lowest empty state are means over any states that are degenerate with them. Those within 0.3 eV can differ, since a flatter band nearby can outweigh that state.", "The rest of the states lies in shells that aren't named, such as most elements' outer s, or in no orbital, as between the atoms. Most metals' empty p shells aren't projected on, so their neighbours' counts and shares take in part of that weight.", "The d shell of La is wide enough to take in part of the neighbours' states, so its weight in the filled states can be too high.", "The f shell of La is empty in the free atom, so its count is mixed in from other states, and its weight in the filled states depends much on the projection.", "r²SCAN puts the empty f levels of La too low, so their share of the lowest empty states can be too high.", "The remaining notes are on the crystal's structure and ground state.", "The gap in r²SCAN is typically 20 to 30% too narrow, by our tests."], "values": {"filled_shells": {"La 5d": {"electrons_per_atom": 1.1, "centre_eV": -2.64, "lower_mark_eV": -5.2, "upper_mark_eV": -1.1}, "La 4f": {"electrons_per_atom": 0.2, "centre_eV": -1.65, "lower_mark_eV": -4.6, "upper_mark_eV": -0.6}, "B 2p": {"electrons_per_atom": 1.0, "centre_eV": -4.25, "lower_mark_eV": -5.0, "upper_mark_eV": -3.0}, "O 2p": {"electrons_per_atom": 4.8, "centre_eV": -2.36, "lower_mark_eV": -5.1, "upper_mark_eV": -0.8}}, "shares_within_0.3_eV_of_the_valence_band_top_percent": {"O 2p": 96, "La 4f": 1, "La 5d": 1, "the rest": 1}, "shares_within_0.3_eV_of_the_conduction_band_bottom_percent": {"La 5d": 48, "La 4f": 26, "O 2p": 6, "B 2p": 4, "the rest": 16}, "shares_of_the_highest_filled_state_percent": {"O 2p": 98, "La 4f": 1, "the rest": 1}, "shares_of_the_lowest_empty_state_percent": {"La 5d": 50, "La 4f": 12, "O 2p": 6, "B 2p": 3, "the rest": 30}}, "structure": {"cell": {"a": 8.901, "c": 8.697}, "sites": [["Na", "3f", 0.3342, 0, 0], ["La", "3g", 0.2832, 0, 0.5], ["La", "6i", 0.652, 0, 0.2331], ["B", "2c", "1/3", "2/3", 0], ["B", "2e", 0, 0, 0.2081], ["B", "4h", "1/3", "2/3", 0.3227], ["O", "3g", 0.7427, 0, 0.5], ["O", "6i", 0.1552, 0, 0.2106], ["O", "6j", 0.1833, 0.6781, 0], ["O", "12l", 0.1794, 0.5134, 0.3169]], "relaxed_in": "r²SCAN", "starting_structure": "a measured one from the Crystallography Open Database"}, "ground_state": {"method": "r²SCAN", "program": "our DFT code", "energy_above_hull_meV_per_atom": 0, "magnetic_order": "none"}, "run_times": {"this_property": ["Our DFT code, r²SCAN single point with density of states (47 atoms, 48 k-points, 448-point k-mesh for the density of states): 1.9 min on 16 vCPUs (AMD EPYC)."]}}